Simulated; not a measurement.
{"formula": "ZnTeO4", "space_group": "Pbcn", "property": "dielectric response", "method": {"name": "r²SCAN perturbation theory, at 0 K", "program": "dft", "known_error": "In our tests against measurements, in r²SCAN, electronic permittivities of main-group and closed-shell compounds were typically 4% too high (65 crystals), and static ones under 20 were 4% off (85, mostly measured at room temperature)."}, "notes": ["In our tests on crystals that have gaps under 1.5 eV and no Pb or Bi, the electronic permittivity was up to 40% off.", "The indices and the reflectance, at normal incidence, hold well below the gap and above the vibrations, and the polarisability is by Clausius and Mossotti's relation. A single permittivity is a mean over directions, and the single index and the reflectance follow from the mean electronic permittivity. The principal indices are listed lowest first, and the birefringence is their spread.", "Tensors have x along a and y in the plane of a and b, and a Born tensor is that of the atom at its site's listed position, with a row for each direction of the field. An element's sites are numbered in the structure's order.", "The listed frequencies are harmonic, at Γ and transverse, with each degenerate set given once. Stability away from Γ wasn't calculated.", "The values leave out spin–orbit coupling.", "The remaining notes are on the crystal's structure and ground state.", "The gap of an oxide of Zn, Cd, In or tetravalent Sn in r²SCAN is often half the real one."], "caution": "Some of these results are doubtful; see the notes after them.", "values": {"static_permittivity": 14.1, "electronic_permittivity": 4.42, "ionic_permittivity": 9.72, "refractive_index": 2.1, "principal_refractive_indices": [2.077, 2.111, 2.118], "birefringence": 0.041, "reflectance_below_the_gap": 0.126, "electronic_polarisability_Å3_per_formula_unit": 8.56, "static_permittivity_tensor": [[15.6, 0, 0], [0, 15.3, 0], [0, 0, 11.5]], "electronic_permittivity_tensor": [[4.46, 0, 0], [0, 4.49, 0], [0, 0, 4.32]], "born_charges_e": [{"site": "Zn", "mean": 2.53, "tensor": [[2.35, -0.56, 0.14], [-0.11, 2.26, 0], [0.41, 0.25, 2.98]]}, {"site": "Te", "mean": 5.35, "tensor": [[5.49, 0, 1.35], [0, 6.37, 0], [-0.06, 0, 4.18]]}, {"site": "O1", "mean": -1.79, "tensor": [[-1.7, -0.26, 0.19], [-0.33, -1.74, -0.1], [0.29, -0.15, -1.93]]}, {"site": "O2", "mean": -2.14, "tensor": [[-2.21, 1.08, 0.23], [1.01, -2.57, -0.02], [0.23, 0.04, -1.65]]}], "infrared_active_frequencies_cm-1": [93, 120, 123, 123, 125, 145, 158, 165, 225, 235, 244, 248, 259, 270, 293, 294, 324, 390, 402, 436, 505, 509, 537, 625, 646, 670, 729, 730, 732], "permittivity_that_each_adds": [0.66, 0.0, 0.0, 0.52, 0.02, 0.0, 0.01, 0.07, 0.85, 0.95, 2.36, 0.82, 0.2, 0.07, 0.01, 0.71, 0.01, 0.67, 0.31, 0.12, 0.3, 0.21, 0.11, 0.07, 0.24, 0.27, 0.14, 0.01, 0.0], "other_optical_frequencies_cm-1": [79, 84, 97, 128, 144, 172, 198, 202, 216, 232, 251, 254, 269, 292, 301, 306, 310, 325, 338, 374, 395, 400, 404, 457, 462, 490, 533, 539, 548, 550, 600, 637, 643, 647, 658, 713, 728, 764, 765, 779], "highest_polar_longitudinal_frequency_cm-1": 784}, "structure": {"cell": {"a": 4.678, "b": 5.569, "c": 10.332}, "sites": [["Zn", "4a", 0, 0, 0], ["Te", "4c", 0, 0.3085, 0.25], ["O", "8d", 0.1856, 0.2836, 0.0908], ["O", "8d", 0.2424, 0.046, 0.3244]], "relaxed_in": "r²SCAN", "starting_structure": "a guess, made by putting other elements into another crystal's structure, and relaxing or resizing it with learned potentials"}, "ground_state": {"method": "r²SCAN", "program": "dft", "energy_above_hull_meV_per_atom": 0, "magnetic_order": "none"}, "notes_on_the_results": {"notes": ["The least direct gap is only 1.27 eV in r²SCAN, whose gaps are usually too narrow, so the electronic permittivity and the figures that grow with it may be too large. In our tests r²SCAN's ε∞ was 7% above measurement in GaAs, but 29% in Cu₂O, whose band edge has d states.", "Of the 9.72 that the ions add to the mean permittivity, 2.36 comes from the vibration at 244 cm⁻¹ (kinetic energy 56% O, 27% Te and 16% Zn), 0.95 from that at 235 cm⁻¹ (84% O and 14% Zn) and 0.85 from that at 225 cm⁻¹ (57% O and 34% Zn). The lowest vibration that adds 0.1 or more is at 93 cm⁻¹ (85% Zn and 13% O), and adds 0.66. The polar vibrations' mean frequency, weighted by what each adds and taken over inverse squares, is 208 cm⁻¹.", "The lowest optical vibration's kinetic energy is 78% Te and 22% O, and the highest one's 82% O and 18% Te.", "The structure's symmetry forbids piezoelectricity."]}, "run_times": {"this_property": ["r²SCAN DFPT Γ-point phonons, permittivity and Born charges with their ground state (24 atoms, 80 k-points, further k-points of its own for the field's response): 4.3 min on 16 vCPUs (Intel Xeon)."]}}